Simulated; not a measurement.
{"formula": "LuTiO3", "space_group": "Pnma", "property": "electronic permittivity and Born charges", "method": {"name": "HSE06 perturbation theory, with the ions held, on the structure from r²SCAN+U (U = 1.4 eV on Ti), in its magnetic order", "program": "dft", "known_error": "In our tests of HSE06 on 15 magnetic insulators, beside four in which it gave no value or didn't finish, the electronic permittivity was typically 6% from the measured one, and no crystal's mean error was much over 10%, except in two compounds of Eu, whose values were 20 and 51% too high."}, "notes": ["The indices and the reflectance, at normal incidence, hold well below the gap and above the vibrations, and the polarisability is by Clausius and Mossotti's relation. A single permittivity is a mean over directions, and the single index and the reflectance follow from the mean electronic permittivity. The principal indices are listed lowest first, and the birefringence is their spread.", "Tensors have x along a and y in the plane of a and b, and a Born tensor is that of the atom at its site's listed position, with a row for each direction of the field. An element's sites are numbered in the structure's order.", "The structure's stability wasn't tested in HSE06.", "The remaining notes are on the crystal's structure and ground state.", "r²SCAN+U can choose the wrong magnetic order, or give one to a crystal that really has none.", "A U can give moments to a compound with one d electron that really has none, as it does the metal SrVO₃, and VO₂, whose ions really pair."], "caution": "Some of these results are doubtful; see the notes after them.", "structure": {"cell": {"a": 5.66, "b": 7.578, "c": 5.261}, "sites": [["Lu", "4c", 0.0759, 0.25, 0.4753], ["Ti", "4a", 0, 0, 0], ["O", "4c", 0.4475, 0.25, 0.6358], ["O", "8d", 0.1865, 0.5633, 0.6878]], "relaxed_in": "r²SCAN+U (U = 1.4 eV on Ti)", "starting_structure": "a calculated one from the Open Quantum Materials Database"}, "values": {"electronic_permittivity": 4.8, "refractive_index": 2.19, "principal_refractive_indices": [2.136, 2.218, 2.221], "birefringence": 0.084, "reflectance_below_the_gap": 0.139, "electronic_polarisability_Å3_per_formula_unit": 7.53, "electronic_permittivity_tensor": [[4.92, 0, 0], [0, 4.56, 0], [0, 0, 4.93]], "born_charges_e": [{"site": "Lu", "mean": 3.83, "tensor": [[3.91, 0, 0.17], [0, 3.6, 0], [0.27, 0, 3.96]]}, {"site": "Ti", "mean": 3.67, "tensor": [[3.64, -0.24, -0.41], [-0.35, 3.62, -0.3], [-0.19, 0.04, 3.74]]}, {"site": "O1", "mean": -2.54, "tensor": [[-2.01, 0, -0.58], [0, -3.16, 0], [-0.49, 0, -2.47]]}, {"site": "O2", "mean": -2.47, "tensor": [[-2.77, 0.14, 0.49], [0.13, -2.03, 0.09], [0.56, 0.06, -2.62]]}]}, "ground_state": {"method": "r²SCAN+U", "program": "dft", "energy_above_hull_meV_per_atom": 0, "magnetic_order": "ferromagnetic"}, "notes_on_the_results": {"notes": ["Where the gap without exact exchange is narrow or closed, as it is here, HSE06's electronic permittivity can be far off."]}, "run_times": {"this_property": ["HSE06 single point (20 atoms, 36 k-points, spin-polarised): 3.0 min on 16 vCPUs (AMD EPYC).", "HSE06 DFPT permittivity and Born charges with their ground state (20 atoms, 36 k-points, 144-point k-mesh for the field's response in a reduced basis, 18-point k-mesh for the exact exchange in that response, spin-polarised): 84 min on 32 vCPUs (AMD EPYC).", "Together these used 46 vCPU-hours."]}}